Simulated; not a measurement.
{"formula": "RbCaNpCl6", "space_group": "P-31c", "property": "relaxed structure and formation energy", "method": {"name": "r²SCAN+rVV10", "program": "dft", "known_error": "On compounds of Pa to Cm in our tests, with or without rVV10, it missed over 50 measured formation enthalpies by 0.07 to 0.08 eV per atom and 147 volumes by 2.2% on average."}, "notes": ["A learned potential took the relaxation's first steps, and DFT finished it. No distortion of lower symmetry was looked for, except any that an order of spins or orbitals brings, so the crystal may be unstable against one.", "The values with spin–orbit coupling rest on a further run, with no atom moved and the spins started along c. All the others leave it out. With Pa to Cm we haven't tested the coupling's effect on the formation energy against measurement, and it can differ much between functionals and between programs.", "The hull is built from a list of measured and predicted phases of these elements, in the same method. Most of those were relaxed by a learned potential and then loosely by DFT, which in a few left the potential's cell as it was.", "In our tests the cohesive energies of Th to Cm missed by up to 1 eV per atom.", "The formation energy is relative to bcc Rb, fcc Ca, α-Np and Cl₂ molecules.", "Our list of phases has no other structure of this formula, so none was compared.", "A partly filled 5f shell has several states in r²SCAN, and a calculation can end in one that is up to 0.1 eV per atom above the lowest, with another gap and another ranking of the magnetic orders.", "The moments on neptunium are the spins alone, without the orbital moment, which opposes the spin and is usually as large or larger. The real moments on neptunium, and their order, may be quite different, or they may vanish.", "Neptunium has no stable isotope, so this crystal is radioactive.", "With spin–orbit coupling a gap in r²SCAN+rVV10 is usually too narrow, so it needn't be nearer the real one than the gap without.", "r²SCAN+rVV10 can choose the wrong magnetic order, or give one to a crystal that really has none."], "caution": "Some of these results are doubtful; see the notes after them.", "structure": {"cell": {"a": 7.215, "c": 13.296}, "sites": [["Rb", "2b", 0, 0, 0], ["Ca", "2c", "1/3", "2/3", 0.25], ["Np", "2d", "2/3", "1/3", 0.25], ["Cl", "12i", -0.0022, 0.3744, 0.6347]], "relaxed_in": "r²SCAN+rVV10", "before_relaxation": {"source": "a calculated one from the Alexandria database", "space_group": "P-31c", "cell": {"a": 7.261, "c": 14.201}, "sites": [["Rb", "2b", 0, 0, 0], ["Ca", "2c", "1/3", "2/3", 0.25], ["Np", "2d", "2/3", "1/3", 0.25], ["Cl", "12i", 0.0015, 0.3738, 0.6423]]}}, "values": {"formation_energy_eV_per_atom": -2.53, "energy_above_hull_meV_per_atom": 65, "cohesive_energy_eV_per_atom": 4.29, "band_gap_eV": 1.9, "gap_is_direct": false, "least_direct_gap_eV": 1.93, "density_g_per_cm3": 3.19, "volume_Å3_per_atom": 33.3, "magnetic_order": "ferromagnetic", "kind_of_order_is_decided_in_this_method": false, "net_moment_μB_per_formula_unit": 4.0, "formation_energy_with_spin_orbit_eV_per_atom": -2.503, "band_gap_with_spin_orbit_eV": 1.75, "dimensions_of_bonding": 3, "is_polar": false, "nearest_neighbours_Å": {"Ca–Cl": 2.73, "Np–Cl": 2.75, "Rb–Cl": 3.25}, "neighbours": {"Rb": "6 Cl at 3.25 Å [RbCl₆ octahedron]", "Ca": "6 Cl at 2.73 Å [CaCl₆ octahedron, angles 81 to 97°]", "Np": "6 Cl at 2.75 Å [NpCl₆ octahedron, angles 81 to 97°]", "Cl": "1 Ca at 2.73 Å, 1 Np at 2.75 Å and 1 Rb at 3.25 Å"}, "lowest_mixture_of_other_formulas": [{"formula": "RbCaCl3", "space_group": "Pnma", "share_of_atoms": 0.556, "formation_energy_eV_per_atom": -2.646, "structure_is_from": "Alexandria"}, {"formula": "NpCl3", "space_group": "P6_3/m", "share_of_atoms": 0.444, "formation_energy_eV_per_atom": -2.533, "structure_is_from": "the Materials Project"}], "energy_above_that_mixture_meV_per_atom": 65}, "notes_on_the_results": {"notes": ["Through its 6 Cl, Ca shares edges with 3 Np. Through its 6 Cl, Np shares edges with 3 Ca. That count leaves out Rb.", "The magnetic order is undecided, since the lowest states are too close to rank with confidence. The spins lie 7.2 Å or more apart and hardly couple, so they would be paramagnetic at all but the lowest temperatures.", "A distortion to a lower symmetry strains the crystal by up to 0.9% and shifts atoms by up to 0.04 Å, which is averaged out in the structure that is given.", "The band gap is indirect, from Γ to L. Both edges of the gap belong to the majority spin. The least direct gap within one spin lies at Γ. r²SCAN puts the filled 5f levels of neptunium too high and the empty ones too low, so the real gap may be much wider than r²SCAN's, as it was by 1.5 to 2 eV in our tests of three dioxides."]}, "run_times": {"relaxation_and_ground_state": ["The learned potential PET-OMat, first guess at the structure, which DFT may not use (18 atoms): 14 s on 4 vCPUs (AMD EPYC).", "r²SCAN+rVV10 single point, 15 runs (spin-polarised): from 14 s (18 atoms, 32 k-points, light settings) to 8.4 min (36 atoms, 54 k-points) on 16 vCPUs, summing to 31 min.", "r²SCAN+rVV10 single point, 3 runs (18 atoms, spin-polarised, light settings): from 56 s (12 k-points) to 1.7 min (18 k-points) on 4 vCPUs (Intel Xeon), summing to 3.6 min.", "r²SCAN+rVV10 relaxation, 3 runs (spin-polarised): from 63 s (18 atoms, 32 k-points, 2 steps) to 15 min (36 atoms, 54 k-points, 6 steps) on 16 vCPUs, summing to 17 min.", "r²SCAN+rVV10 single point with band energies, 3 runs (18 atoms, spin-polarised): from 30 s (12 k-points, bands at 16 k-points) to 2.0 min (60 k-points, bands at 32 k-points) on 16 vCPUs, summing to 4.2 min.", "r²SCAN+rVV10+SOC single point with band energies, 2 runs (18 atoms, 12 k-points): 7.2 min (bands at 16 k-points) and 21 min (with a search for the band edges over many further k-points) on 16 vCPUs (AMD EPYC).", "Together these used 22 vCPU-hours."]}}